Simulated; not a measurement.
{"formula": "CsLaSnSe3", "space_group": "P2_1/m", "property": "Bader charges", "method": {"name": "r²SCAN+rVV10, with Bader's analysis of the density", "program": "our DFT code", "known_error": "In our tests on over 100 crystals, our DFT code's and VASP's mean charges of an element differed by 0.01 e in the median, and by about 0.3 e at most, in perchlorates, where our DFT code's match a calculation with all the electrons."}, "notes": ["Sites are numbered by element in the order of the structure's list, and are given only where an element's atoms differ by 0.05 e or more.", "A Bader charge is not an oxidation state: in a salt it's usually smaller, and in an alloy it also counts how the atoms share the space.", "Our own script averages the atoms' charges, and gives any maximum of the density on a bond between two like atoms of a non-metal or metalloid to those atoms.", "The values leave out spin–orbit coupling.", "The remaining notes are on the crystal's structure and ground state.", "The gap in r²SCAN+rVV10 is typically 20 to 30% too narrow, by our tests."], "values": {"mean_charges_e": {"Cs": 0.8, "La": 1.84, "Sn": 0.72, "Se": -1.12}, "charges_of_unlike_sites_e": {"Se1": -1.11, "Se2": -1.27, "Se3": -0.99}, "mean_basin_volumes_Å3": {"Cs": 39.3, "La": 22.2, "Sn": 25.9, "Se": 40.9}}, "structure": {"cell": {"a": 9.209, "b": 4.307, "c": 11.753, "beta": 108.18}, "sites": [["Cs", "2e", 0.2417, 0.25, 0.2779], ["La", "2e", 0.648, 0.25, 0.1524], ["Sn", "2e", 0.134, 0.25, 0.5606], ["Se", "2e", 0.1058, 0.25, 0.7768], ["Se", "2e", 0.5863, 0.25, 0.8899], ["Se", "2e", 0.6663, 0.25, 0.4169]], "relaxed_in": "r²SCAN+rVV10", "starting_structure": "a calculated one from the Alexandria database"}, "ground_state": {"method": "r²SCAN+rVV10", "program": "our DFT code", "energy_above_hull_meV_per_atom": 28, "magnetic_order": "none"}, "notes_on_the_results": {"notes": ["The basins leave out 5% of the cell, where the density is under 0.001 electrons per bohr³."]}, "run_times": {"this_property": ["Our DFT code, r²SCAN+rVV10 single point with Bader charges (12 atoms, 96 k-points): 12 s on 16 vCPUs (AMD EPYC)."]}}